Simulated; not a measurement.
{"formula": "Ni8In2P", "space_group": "P4/mmm", "property": "relaxed structure and formation energy", "method": {"name": "r²SCAN", "program": "dft", "known_error": "On magnetic metals in our tests, it missed measured formation enthalpies by 0.08 eV per atom and volumes by 2% on average. Its competing phases and elements may have used any of our builds. Put on one zero, their energies agreed within 0.13 meV per atom in nine of ten, but about one magnetic run in fifty ended in another state."}, "notes": ["A learned potential took the relaxation's first steps, and DFT finished it. No distortion of lower symmetry was looked for, except any that an order of spins or orbitals brings, so the crystal may be unstable against one.", "The hull is built from a list of measured and predicted phases of these elements, in the same method. Most of those were relaxed by a learned potential and then loosely by DFT, which in a few left the potential's cell as it was.", "In our tests the cohesive energies of 22 transition metals missed by 0.4 eV per atom on average, and a compound carries its elements' errors in proportion.", "The states at the Fermi level are averaged over about 0.1 eV.", "A label such as Ni1 counts that element's sites, in the structure's order.", "Our list of phases has no other structure of this formula, so none was compared."], "caution": "Some of these results are doubtful; see the notes after them.", "structure": {"cell": {"a": 3.662, "c": 10.097}, "sites": [["Ni", "2e", 0, 0.5, 0.5], ["Ni", "2g", 0, 0, 0.3181], ["Ni", "4i", 0, 0.5, 0.1252], ["In", "2h", 0.5, 0.5, 0.3133], ["P", "1a", 0, 0, 0]], "relaxed_in": "r²SCAN", "before_relaxation": {"source": "a guess, made by putting other elements into a structure that a learned potential had relaxed, and scaling its cell", "space_group": "P4/mmm", "cell": {"a": 3.666, "c": 10.222}, "sites": [["Ni", "2e", 0, 0.5, 0.5], ["Ni", "2g", 0, 0, 0.3169], ["Ni", "4i", 0, 0.5, 0.1271], ["In", "2h", 0.5, 0.5, 0.3152], ["P", "1a", 0, 0, 0]]}}, "values": {"formation_energy_eV_per_atom": -0.219, "energy_above_hull_meV_per_atom": 31, "cohesive_energy_eV_per_atom": 4.35, "band_gap_eV": 0.0, "states_at_fermi_level_per_eV_per_atom": 0.52, "unenhanced_sommerfeld_coefficient_mJ_per_K2_per_mol_of_atoms": 1.23, "density_g_per_cm3": 8.95, "volume_Å3_per_atom": 12.31, "magnetic_order": "ferromagnetic", "kind_of_order_is_decided_in_this_method": false, "net_moment_μB_per_formula_unit": 0.4, "dimensions_of_bonding": 3, "is_polar": false, "nearest_neighbours_Å": {"Ni–P": 2.22, "Ni–Ni": 2.53, "Ni–In": 2.59}, "neighbours": {"Ni1": "8 Ni at 2.59 Å and 4 In at 2.63 Å [cuboctahedron]", "Ni2": "4 In at 2.59 Å and 8 Ni (4 at 2.59 and 4 at 2.67 Å) [cuboctahedron]", "Ni3": "2 P at 2.22 Å (111° apart), 7 Ni (1 at 2.53, 4 at 2.59 and 2 at 2.67 Å) and 2 In at 2.64 Å", "In": "12 Ni (4 at 2.59, 4 at 2.63 and 4 at 2.64 Å) [cuboctahedron]", "P": "8 Ni at 2.22 Å [PNi₈ cube]"}, "shortest_distances_of_other_pairs_Å": {"In–In": 3.66}, "lowest_mixture_of_other_formulas": [{"formula": "Ni5InP", "space_group": "P4/mmm", "share_of_atoms": 0.636, "formation_energy_eV_per_atom": -0.329, "structure_is_by_analogy": true}, {"formula": "NiIn", "space_group": "P6/mmm", "share_of_atoms": 0.182, "formation_energy_eV_per_atom": -0.222, "structure_is_from": "the Materials Project"}, {"formula": "Ni", "share_of_atoms": 0.182}], "energy_above_that_mixture_meV_per_atom": 31}, "notes_on_the_results": {"notes": ["Another state ties with parallel spins, which are shown by convention.", "The formation energy is relative to ferromagnetic fcc Ni, tetragonal In and black P (measured enthalpies usually start from red P or else from white P, which lies higher).", "The magnetic order is undecided, since the lowest states are too close to rank with confidence. DFT often gives a metal weak moments that the real one lacks, so this one's may not be real."]}, "run_times": {"relaxation_and_ground_state": ["The learned potential PET-OMat, first guess at the structure, which DFT may not use (11 atoms): 12 s on 4 vCPUs (AMD EPYC).", "r²SCAN single point, 4 runs (11 atoms): from 12 s (256 k-points, light settings) to 59 s (256 k-points, spin-polarised, light settings) on 4 vCPUs (Intel Xeon), summing to 1.9 min.", "r²SCAN single point, 11 runs (spin-polarised): from 9 s (11 atoms, 726 k-points) to 2.1 min (44 atoms, 64 k-points, light settings) on 16 vCPUs, summing to 7.3 min.", "r²SCAN relaxation (11 atoms, 294 k-points, spin-polarised, 5 steps): 9 s on 16 vCPUs (AMD EPYC).", "r²SCAN single point with band energies (11 atoms, 784 k-points, bands at 164 k-points, spin-polarised): 47 s on 16 vCPUs (Intel Xeon).", "Together these used 2.3 vCPU-hours."]}}